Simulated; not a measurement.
{"formula": "Zr3Mn2Ga6", "space_group": "Pmmn", "property": "vacancy", "of": {"defect": "Mn vacancy", "charge": 0}, "method": {"name": "r²SCAN supercell, relaxed in a fixed cell", "program": "dft", "known_error": "In 25 pure metals the vacancy's energy was 0.3 eV from the measured one on average and up to 1.1 eV off; no alloy or metallic compound was checked, and of magnetic compounds only two oxides, whose O vacancies were 0.3 and 0.9 eV too high."}, "notes": ["It is in an antiferromagnetic supercell of 88 atoms that repeats every 11.7 Å.", "In the compound the chemical potential of Mn is at most its element's, and wherever it is lower, the vacancy costs less by as much.", "The remaining notes are on the crystal's structure and ground state.", "r²SCAN can give a metal moments that are too large, or that the real one lacks, and can choose the wrong order."], "caution": "The crystal's structure or ground state is in some doubt; see the notes after the results.", "structure": {"origin_choice": 2, "cell": {"a": 5.476, "b": 8.778, "c": 7.775}, "sites": [["Zr", "2a", 0.25, 0.25, 0.2319], ["Zr", "4e", 0.25, 0.5299, 0.6432], ["Mn", "4c", 0, 0, 0], ["Ga", "2a", 0.25, 0.25, 0.8698], ["Ga", "2b", 0.25, 0.75, 0.9215], ["Ga", "4e", 0.25, 0.5617, 0.2691], ["Ga", "4f", 0.0083, 0.25, 0.5498]], "relaxed_in": "r²SCAN", "starting_structure": "a calculated one from the Materials Project"}, "values": {"formation_energy_with_its_atom_put_in_its_element_eV": 1.6, "the_same_with_no_atom_moved_eV": 1.75, "element_as": "antiferromagnetic δ-Mn (space group Im-3m, lower in r²SCAN than its usual form)", "change_of_net_moment_muB": 2.7}, "ground_state": {"method": "r²SCAN", "program": "dft", "energy_above_hull_meV_per_atom": 0, "magnetic_order": "antiferromagnetic"}, "notes_on_the_results": {"notes": ["Relaxing moves the nearest atoms: 6 Ga by up to 0.22 Å inwards; 2 Mn by 0.02 Å inwards.", "A learned potential (PET-OMat) gave DFT its first guess. It also pushed the atoms around this vacancy to look for other minima, and the lowest that it reached in that way led DFT to the same energy as another starting structure.", "The remaining notes are on the crystal's structure and ground state.", "A non-collinear magnetic order, of which none was calculated, is likely to be lower.", "In its magnetic order, a distortion shifts atoms by up to 0.04 Å, which is averaged out in the structure that is given."]}, "run_times": {"this_property": ["The learned potential PET-OMat, relaxations of a supercell with a vacancy (87 atoms, 1 defect position): 25 s on 16 vCPUs (AMD EPYC).", "r²SCAN relaxation in a fixed cell, 3 runs (16 k-points, spin-polarised): from 4.4 min (88 atoms, 4 steps) to 8.2 min (87 atoms, 5 steps) on 16 vCPUs (Intel Xeon), summing to 17 min.", "r²SCAN single point, 4 runs (spin-polarised): from 24 s (44 atoms, 32 k-points) to 4.8 min (87 atoms, 16 k-points) on 16 vCPUs, summing to 14 min.", "r²SCAN single point (87 atoms, 96 k-points, spin-polarised): 11 min on 32 vCPUs (Intel Xeon).", "Together these used 14 vCPU-hours.", "Its runs, timed or not, include those on the perfect crystal, but not any shared ones behind its element's energy."]}}